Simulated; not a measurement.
{"formula": "CsLaTiO4", "space_group": "P2_1/m", "property": "band gap", "method": {"name": "HSE06, without phonons or spin–orbit coupling, but for the values that name the coupling", "program": "dft"}, "notes": ["HSE06's band edges were sought on its k-mesh, at points where the ground state's bands lie at or near their edges, and where its own levels pointed to a narrower gap. So a place that symmetry doesn't fix is usually taken from those bands, and is only rough.", "Coordinates of k are in the reciprocal axes of the conventional cell."], "values": {"band_gap_eV": 5.77, "gap_type": "indirect", "valence_top_at": "near k = (0.12, 0.19, 0.4)", "conduction_bottom_at": "Γ", "least_direct_gap_eV": 5.81, "least_direct_gap_at": "Γ", "band_gap_with_spin_orbit_eV": 5.77}, "structure": {"cell": {"a": 6.195, "b": 6.121, "c": 8.073, "beta": 107.85}, "sites": [["Cs", "2e", 0.1973, 0.25, 0.4292], ["La", "2e", 0.2907, 0.25, 0.951], ["Ti", "2e", 0.7531, 0.25, 0.8429], ["O", "2e", 0.9408, 0.25, 0.7092], ["O", "2e", 0.9552, 0.25, 0.0537], ["O", "4f", 0.4441, 0.5221, 0.168]], "relaxed_in": "r²SCAN", "starting_structure": "a calculated one from the Alexandria database"}, "ground_state": {"method": "r²SCAN", "program": "dft", "energy_above_hull_meV_per_atom": 76, "band_gap_eV": 4.85, "magnetic_order": "none"}, "notes_on_the_results": {"notes": ["Spin–orbit coupling doesn't change the gap in r²SCAN on this structure, and so is taken not to change HSE06's."], "on_the_method": {"known_error": "In our tests on 35 oxides of early transition metals to which it gave over 4 eV, HSE06's gap was always wider than the measured one, mostly an edge of absorption, by 1.0 eV on average."}}, "run_times": {"this_property": ["HSE06 single point with band energies (14 atoms, 3×3×3 k-mesh, bands at 9 k-points): 22 s on 16 vCPUs (Intel Xeon).", "r²SCAN+SOC single point with band energies (14 atoms, 36 k-points, with a search for the band edges over many further k-points): 12 s on 16 vCPUs (Intel Xeon).", "Together these used 9.1 vCPU-minutes.", "Of these, the runs added for a study of the band edges with spin–orbit coupling (methods run: r²SCAN+SOC) used 3.2 vCPU-minutes.", "A calculation may also rest on runs that weren't added for it."]}}